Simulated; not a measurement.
{"series": "CCHCHO* → CCHCO* + H*, on the clean faces of conductors", "what_changes": "the face", "about": "These values are gathered from the members' own records, and the series may have further members that aren't given here. A pair of members is compared in the methods that have both. The methods disagree on it if two put it in opposite orders, each by more than any stated margin, and it's otherwise too close to tell if one is within that margin. Signs are counted likewise. A percentage is null where the mean size is within the margin. Agreement between methods doesn't show that they're right.", "quantities": [{"quantity": "the reaction's energy, in eV", "methods_and_checks": ["Plane-wave PAW DFT. rev-vdW-DF2 made the structures and vibrations, from starts that learned potentials proposed, and r²SCAN+rVV10, optB88-vdW and RPBE are single points on those structures. optB88-vdW is close kin to rev-vdW-DF2, so their agreement shows little, and RPBE has no dispersion, so it binds large fragments too weakly. A star marks what is adsorbed. Each fragment is alone in its cell on a clean face, where a film that grows is crowded and rough. Energies are electronic, with no zero-point energy unless they say so. Against 9 binding energies of H, O and small molecules on Ru, Rh and Ir, derived from measurements, the mean absolute error was 0.33 eV (29% of the mean size) in rev-vdW-DF2, 0.49 (43%) in r²SCAN+rVV10, 0.33 (29%) in optB88-vdW and 0.29 (25%) in RPBE. In rev-vdW-DF2, all of them were too strong. RPBE's error is mostly that of NH₃ and two alkanes, which it binds too weakly or not at all. In rev-vdW-DF2, 7 differences between them of over 0.2 eV (0.61 on average) were 25% off, and 100% had the right sign. So rev-vdW-DF2 missed our pass mark (0.2 eV and 25%, with differences under 50% off and 85% right in sign). Trends between faces are barely tested. No measured case had a halogen, a precursor or a large ligand, or was on Mo or a compound."], "members": [{"member": "Co(0001)", "rev-vdW-DF2": 0.0, "r²SCAN+rVV10": 0.09, "optB88-vdW": 0.14, "RPBE": 0.23}, {"member": "Cu(111)", "rev-vdW-DF2": 0.82, "r²SCAN+rVV10": 0.83, "optB88-vdW": 0.87, "RPBE": 0.63}, {"member": "Ir(111)", "rev-vdW-DF2": -0.08, "r²SCAN+rVV10": -0.07, "optB88-vdW": -0.04, "RPBE": -0.16}, {"member": "Pt(111)", "rev-vdW-DF2": -0.35, "r²SCAN+rVV10": -0.41, "optB88-vdW": -0.26, "RPBE": -0.38}, {"member": "Ru(0001)", "rev-vdW-DF2": -0.19, "r²SCAN+rVV10": -0.25, "optB88-vdW": -0.04, "RPBE": -0.03}], "agreement": {"margin": 0.05, "all methods but RPBE": {"on_each_member's_sign": {"agree": 2, "disagree": 0, "too_close_to_tell": 3}, "on_each_pair's_order": {"agree": 9, "disagree": 0, "too_close_to_tell": 1}}, "all methods": {"on_each_member's_sign": {"agree": 2, "disagree": 0, "too_close_to_tell": 3}, "on_each_pair's_order": {"agree": 9, "disagree": 1}}, "r²SCAN+rVV10 against rev-vdW-DF2": {"on_each_member's_sign": {"agree": 4, "disagree": 0, "too_close_to_tell": 1}, "on_each_pair's_order": {"agree": 10, "disagree": 0}, "mean_difference": -0.002, "mean_absolute_difference_as_percent_of_the_mean_size": 16.0, "mean_absolute_difference_in_changes_between_members_as_percent_of_their_mean_size": 14.6}, "optB88-vdW against rev-vdW-DF2": {"on_each_member's_sign": {"agree": 2, "disagree": 0, "too_close_to_tell": 3}, "on_each_pair's_order": {"agree": 9, "disagree": 0, "too_close_to_tell": 1}, "mean_difference": 0.094, "mean_absolute_difference_as_percent_of_the_mean_size": 32.6, "mean_absolute_difference_in_changes_between_members_as_percent_of_their_mean_size": 12.3}, "RPBE against rev-vdW-DF2": {"on_each_member's_sign": {"agree": 3, "disagree": 0, "too_close_to_tell": 2}, "on_each_pair's_order": {"agree": 9, "disagree": 1}, "mean_difference": 0.018, "mean_absolute_difference_as_percent_of_the_mean_size": 47.9, "mean_absolute_difference_in_changes_between_members_as_percent_of_their_mean_size": 42.7}}}, {"quantity": "the barrier, as the rise from the reactants to the highest of them, the top and the products, in eV", "methods_and_checks": ["Plane-wave PAW DFT. rev-vdW-DF2 made the structures and vibrations, from starts that learned potentials proposed, and r²SCAN+rVV10, optB88-vdW and RPBE are single points on those structures. optB88-vdW is close kin to rev-vdW-DF2, so their agreement shows little, and RPBE has no dispersion, so it binds large fragments too weakly. A star marks what is adsorbed. Each fragment is alone in its cell on a clean face, where a film that grows is crowded and rough. Energies are electronic, with no zero-point energy unless they say so. Against 15 barriers of small molecules on Ru, Rh, Ir and NiAl, derived from measurements (three are those of functionals that match molecular beams, one of them RPBE), the mean absolute error was 0.41 eV (46% of the mean size) in rev-vdW-DF2, 0.50 (55%) in r²SCAN+rVV10, 0.35 (39%) in optB88-vdW and 0.16 (18%) in RPBE. On average rev-vdW-DF2 put the 7 from the gas 0.56 eV (77%) too low, the 5 splittings on the surface 0.29 eV (31%) too low and the 3 recombinations 0.28 eV (22%) too high. In rev-vdW-DF2, 29 differences between them of over 0.2 eV (0.87 on average) were 58% off, and 86% had the right sign. So rev-vdW-DF2 missed our pass mark (0.2 eV and 25%, with differences under 50% off and 85% right in sign). RPBE met it. Trends between faces are barely tested. No measured case had a halogen, a precursor or a large ligand, or was on Mo or a silicide."], "members": [{"member": "Co(0001)", "rev-vdW-DF2": 0.48, "r²SCAN+rVV10": 0.57, "optB88-vdW": 0.64, "RPBE": 0.73}, {"member": "Cu(111)", "rev-vdW-DF2": 1.15, "r²SCAN+rVV10": 1.1, "optB88-vdW": 1.25, "RPBE": 1.24}, {"member": "Ir(111)", "rev-vdW-DF2": 0.65, "r²SCAN+rVV10": 0.68, "optB88-vdW": 0.71, "RPBE": 0.56}, {"member": "Pt(111)", "rev-vdW-DF2": 0.56, "r²SCAN+rVV10": 0.59, "optB88-vdW": 0.64, "RPBE": 0.51}, {"member": "Ru(0001)", "rev-vdW-DF2": 0.35, "r²SCAN+rVV10": 0.31, "optB88-vdW": 0.5, "RPBE": 0.5}], "agreement": {"margin": 0.05, "all methods but RPBE": {"on_each_member's_sign": {"agree": 5, "disagree": 0}, "on_each_pair's_order": {"agree": 9, "disagree": 0, "too_close_to_tell": 1}}, "all methods": {"on_each_member's_sign": {"agree": 5, "disagree": 0}, "on_each_pair's_order": {"agree": 6, "disagree": 2, "too_close_to_tell": 2}}, "r²SCAN+rVV10 against rev-vdW-DF2": {"on_each_member's_sign": {"agree": 5, "disagree": 0}, "on_each_pair's_order": {"agree": 9, "disagree": 0, "too_close_to_tell": 1}, "mean_difference": 0.012, "mean_absolute_difference_as_percent_of_the_mean_size": 7.5, "mean_absolute_difference_in_changes_between_members_as_percent_of_their_mean_size": 19.8}, "optB88-vdW against rev-vdW-DF2": {"on_each_member's_sign": {"agree": 5, "disagree": 0}, "on_each_pair's_order": {"agree": 9, "disagree": 0, "too_close_to_tell": 1}, "mean_difference": 0.11, "mean_absolute_difference_as_percent_of_the_mean_size": 17.2, "mean_absolute_difference_in_changes_between_members_as_percent_of_their_mean_size": 15.3}, "RPBE against rev-vdW-DF2": {"on_each_member's_sign": {"agree": 5, "disagree": 0}, "on_each_pair's_order": {"agree": 6, "disagree": 2, "too_close_to_tell": 2}, "mean_difference": 0.07, "mean_absolute_difference_as_percent_of_the_mean_size": 19.7, "mean_absolute_difference_in_changes_between_members_as_percent_of_their_mean_size": 49.7}}}]}